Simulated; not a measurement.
{"formula": "Mg2HfNi9", "space_group": "R-3m", "property": "electric field gradients and quadrupole couplings", "method": {"name": "r²SCAN", "program": "our DFT code", "known_error": "In our tests on 74 crystals, none a known magnet or with a U, 83 quadrupole couplings lay typically 10% from the measured ones, but small ones can be far off, and in four salts with nearly degenerate d orbitals Fe's Mössbauer splittings were mostly 1.6 to 3 times too large."}, "notes": ["The gradients are for atoms at rest. Vzz is the tensor's principal value of largest size. A coupling is the size of eQVzz/h, for the isotope's tabulated quadrupole moment Q (Stone, IAEA, INDC(NDS)-0833, 2021). A site's number counts its element's sites in the structure's order.", "Spin–orbit coupling is left out, which can move the gradients at and beside Hf. In our tests it moved some heavy elements' by next to nothing, and Bi's in Bi₂Se₃ by over half.", "The gradients are those of the magnetic state, whose order, uneven filling of the orbitals or slight distortion can give a site a gradient or an asymmetry that the structure's symmetry forbids. Where it makes a site's atoms differ, the largest is given. An NQR line leaves out the hyperfine field of that order, which would split it."], "caution": "Some of these results are doubtful; see the notes after them.", "values": {"sites": {"Mg": {"Vzz_1e21_V_per_m2": 0.11, "asymmetry": 0.0, "Vzz_axis": "along c", "isotope": "25Mg", "quadrupole_coupling_size_MHz": 0.52, "highest_NQR_line_MHz": 0.156}, "Hf": {"Vzz_1e21_V_per_m2": 22.5, "asymmetry": 0.0, "isotope": "177Hf", "quadrupole_coupling_size_MHz": 1830, "highest_NQR_line_MHz": 392}, "Ni1": {"Vzz_1e21_V_per_m2": -1.55, "asymmetry": 0.0, "isotope": "61Ni", "quadrupole_coupling_size_MHz": 6.09, "highest_NQR_line_MHz": 3.04}, "Ni2": {"Vzz_1e21_V_per_m2": -0.15, "asymmetry": 0.0, "isotope": "61Ni", "quadrupole_coupling_size_MHz": 0.572, "highest_NQR_line_MHz": 0.286}, "Ni3": {"Vzz_1e21_V_per_m2": -1.96, "asymmetry": 0.23, "isotope": "61Ni", "quadrupole_coupling_size_MHz": 7.66, "highest_NQR_line_MHz": 3.86}}}, "structure": {"cell": {"a": 4.722, "c": 23.373}, "sites": [["Mg", "6c", 0, 0, 0.1428], ["Hf", "3a", 0, 0, 0], ["Ni", "3b", 0, 0, 0.5], ["Ni", "6c", 0, 0, 0.334], ["Ni", "18h", 0.1655, 0.8345, 0.25]], "relaxed_in": "r²SCAN", "starting_structure": "a calculated one from the Alexandria database"}, "ground_state": {"method": "r²SCAN", "program": "our DFT code", "energy_above_hull_meV_per_atom": 31, "magnetic_order": "ferromagnetic"}, "notes_on_the_results": {"notes": ["The gradient at Ni1, Ni2 and Ni3 is less sure than the known error says. In our repeats of gradients over 0.3 × 10²¹ V/m² that passed our other checks, our DFT code's and VASP's sizes differed by over a quarter at 17 of 48 sites of Ni and 12 of 44 of Ir, against 4% of all others.", "At Hf, Ni1, Ni2 and Ni3, a coarser mesh of k-points may change the gradient by up to a quarter, or by 0.04 × 10²¹ V/m² where it is small.", "The remaining notes are on the crystal's structure and ground state.", "DFT often gives a metal weak moments that the real one lacks, so this one's may not be real."]}, "run_times": {"this_property": ["Our DFT code, r²SCAN single point with electric field gradients, 2 runs (12 atoms, spin-polarised): 38 s (784 k-points) and 73 s (1,372 k-points) on 16 vCPUs."]}}